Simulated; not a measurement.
{"formula": "SrPd3AgIn", "space_group": "P-6m2", "property": "electric field gradients and quadrupole couplings", "method": {"name": "r²SCAN", "program": "our DFT code", "known_error": "In our tests on 74 crystals, 83 quadrupole couplings of various elements lay typically 10% from the measured ones, and within 25% four times in five, though small ones can be far off."}, "notes": ["The gradients are for atoms at rest. Vzz is the tensor's principal value of largest size. A coupling is the size of eQVzz/h, for the isotope's tabulated quadrupole moment Q (Stone, IAEA, INDC(NDS)-0833, 2021).", "Spin–orbit coupling is left out, which can move the gradients at and beside In. In our tests it moved some heavy elements' by next to nothing, and Bi's in Bi₂Se₃ by over half.", "The gradient at Pd is what is left of large parts that cancel. In our repeats of gradients over 0.3 × 10²¹ V/m² that passed our other checks, our DFT code's and VASP's sizes differed by over a quarter at 3 of 36 sites of Pd and 12 of 55 of Pt."], "caution": "Some of these results are doubtful; see the notes after them.", "structure": {"cell": {"a": 5.747, "c": 4.291}, "sites": [["Sr", "1a", 0, 0, 0], ["Pd", "3k", 0.4995, 0.5005, 0.5], ["Ag", "1c", "1/3", "2/3", 0], ["In", "1e", "2/3", "1/3", 0]], "relaxed_in": "r²SCAN", "starting_structure": "a calculated one from the Open Quantum Materials Database"}, "values": {"sites": {"Sr": {"Vzz_1e21_V_per_m2": 2.28, "asymmetry": 0.0, "isotope": "87Sr", "quadrupole_coupling_size_MHz": 16.8, "highest_NQR_line_MHz": 2.81}, "Pd": {"Vzz_1e21_V_per_m2": -8.43, "asymmetry": 0.09, "isotope": "105Pd", "quadrupole_coupling_size_MHz": 135, "highest_NQR_line_MHz": 40.3}, "Ag": {"Vzz_1e21_V_per_m2": -10.9, "asymmetry": 0.0}, "In": {"Vzz_1e21_V_per_m2": -16.8, "asymmetry": 0.0, "Vzz_axis": "along c", "isotope": "115In", "quadrupole_coupling_size_MHz": 314, "highest_NQR_line_MHz": 52.3}}}, "ground_state": {"method": "r²SCAN", "program": "our DFT code", "energy_above_hull_meV_per_atom": 32, "magnetic_order": "none"}, "notes_on_the_results": {"notes": ["By Löwdin's projections, In's p orbital along the axis of Vzz holds 0.79 electrons, and the two across it 0.68 each on average. These counts move charge from anions to cations, so they compare only between sites with like neighbours, and to about 0.03 electron. In our tests an imbalance of under 0.2 electron followed the gradient poorly.", "At Sr, Pd and Ag, a coarser mesh of k-points may change the gradient by up to a quarter, or by 0.04 × 10²¹ V/m² where it is small."]}, "run_times": {"this_property": ["Our DFT code, r²SCAN single point with electric field gradients, 2 runs (6 atoms): 24 s (1,815 k-points) and 50 s (3,724 k-points) on 4 vCPUs (AMD EPYC).", "Our DFT code, r²SCAN single point (6 atoms, 972 k-points): 25 s on 4 vCPUs (AMD EPYC).", "Together these used 6.6 vCPU-minutes."]}}